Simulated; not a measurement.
{"subject": "A step of wet etching: the Si–O bond of SiF₃–OSiH₃, attacked in water by OH⁻, with no further water molecules", "context": "The cluster is a free molecule that stands for one site of SiO₂, with no lattice to hold it. The etchant is met in TMAH, KOH and ammonia baths. Clusters and etchants are crossed systematically, so this needn't be a workable etch, and one step's rate isn't a film's etch rate.", "cluster_smiles": "F[Si:1](F)(F)[O:2][SiH3]", "etchant_smiles": "[OH-:3]", "numbered_atoms": "1 is the centre, 2 leaves it, and 3 or an atom like it attacks. Protons on N, O, S and halogens are free to move, so the names are of the starting forms.", "total_charge": -1, "method": {"search": "A learned potential (OrbMol-v2), with a correction for the solvent that we fitted to DFT, searched at random for the complexes, intermediates and saddles, with protons passing directly or by way of the other molecules. It kept only paths on which the named etchant breaks the named bond, though a water may bind the centre too, and which leave the cluster's other bonds whole. So an attack by another of the molecules, on another bond or on a capping group may be faster. Most of that search ran on a quicker network that we taught to copy the potential, which then refined the lowest. All structures are closed shells, so no path by way of radicals, or of the solid's own electrons and holes, was searched.", "structures_and_vibrations": "B3LYP-D4 in PySCF, in a C-PCM continuum of water with SMD's radii (but at least 2 Å for metals), then converged the lowest candidates, followed each saddle downhill to both its ends by relaxations in short steps, and gave the vibrations, by differences of its forces. Its basis is def2-SVP on H to F, and def2-TZVP on heavier atoms without the main groups' f functions, with diffuse functions on N, chalcogens and halogens. Every structure, vibration and energy here is from DFT or beyond. ", "energies": "Final energies are single points by PySCF, in the def2-TZVPD basis with density fitting, in SMD's continuum of water at 25 °C, with SMD18's radii for Br and I and at least 2 Å for each metal. Elements past Kr have def2's scalar-relativistic core potentials, and there is no other relativity, no spin–orbit coupling and no counterpoise correction. The second continuum is C-PCM, with 1.2 times the van der Waals radii (1.32 Å for H, and at least 2.4 Å for metals) and no surface tensions. The values in a vacuum are on the same structures. There most ions with two or more negative charges don't bind their last electrons, which only the basis holds in. CCSD(T) is a composite estimate of its basis limit in a vacuum, with ωB97M-V's solvation energy added: Hartree–Fock in quadruple zeta, MP2's correlation extrapolated from triple and quadruple zeta (both by PySCF), and Psi4's DLPNO-CCSD(T) less its local MP2 in triple zeta, with its normal cut-offs, but for a tight one on pairs and looser ones on triples. The bases are jun-cc-pV(n+d)Z for H, B to F and Al to Cl, cc-pwCVnZ for the d block, and aug-cc-pwCVnZ less its highest diffuse shell for the heavier p block, with core potentials from Cu on. The d block's outer cores and the heavier p block's d shells are correlated, and other cores are frozen. On 14 small reactions of ours, the local approximation was 0.014 eV (0.6% of their mean size) from canonical CCSD(T) on average, and at most 0.04 eV (3%), and bound every complex a little too weakly.", "charges_and_bond_orders": "Charges, Wiberg's bond orders (both in intrinsic atomic orbitals) and frontier levels are ωB97M-V's in SMD. Atoms are numbered by their lines in that point's own structure, and angles are in degrees.", "free_energies": "A free energy adds to each method's energy the zero-point and thermal terms of a rigid rotor and harmonic oscillator, with Grimme's free-rotor entropy for soft modes, at 1 mol/L. Each state is the lowest arrangement that was found for it, with no symmetry number or entropy of conformers, so values are for one bond. Changes of conformer and of hydrogen bonds, the moves of protons away from an intermediate's centre or within the reactants' and products' complexes, and a metal's uptake of water are all taken to be fast.", "barriers_and_rates": "The barrier is the largest rise in free energy along the path, from the separate reactants, their complex, or any intermediate that is reached before that rise's top. B3LYP-D4, with estimated thermal terms, judges which minima off the path are so reached. But where such a minimum seemed deep enough to raise the barrier, and its way in lay within about 30 kJ/mol of that top, ωB97M-V at 25 °C settles it for all methods. Every method's barrier is along the path that is lowest by ωB97M-V, which needn't be its own lowest. Rates are Eyring's, with no tunnelling or recrossing. The continuum is that of pure water at 25 °C at every temperature, which is a rough stand-in for a hot or concentrated bath, and its own entropy is counted in the energy. Bringing molecules together costs a gas's entropy here, so a barrier from the separate reactants probably grows too fast with temperature, by roughly 15 kJ/mol in 100 K, and these rates give no reliable activation energy."}, "known_errors": "These calculations missed their check against measurements, in every method. On 31 measured rates of molecules in water, ωB97M-V's barriers are 13 kJ/mol (17%) off on average, which is over a hundredfold in rate. It orders 49 of 53 clearly different pairs of molecules' rates rightly, but its differences are about as far off as the measured ones are large. Against 19 etch rates of Si, Ge and their compounds, each taken as one site's barrier, it's 27 kJ/mol (30%) off, and orders only 16 of 21 clear pairs rightly, so it doesn't predict selectivities. Its 22 activation energies are 30 kJ/mol (51%) too low on average. No molecule tested an oxidation, fluoride's attack on Si, or any bond of Si or Ge but Si–O, and nothing tested HfO₂, ZrO₂, a low-k film or any III–V compound but AlN. For Si–O bonds, ωB97M-V's barriers are 13 kJ/mol (19%) too high on average for four methylsiloxanes with H₃O⁺ and OH⁻, but 30 (30%) too low against six etch rates of silica. The continuum alone hydrates a small ion too weakly, so with few waters the separate reactants lie too high, by tens of kJ/mol where there are none, and the levels above them are too low. The barrier can still be much higher, with so little water to carry a proton or hydrate the group that leaves. Water's own path also runs in such a bath, so a barrier above water's doesn't mean that this etchant slows the step. In our own tests, three new searches in place of the one, with an earlier and less thorough way of following them up, moved 102 barriers by 4 kJ/mol (6%) on average, 13 of them by over 10, and by at most 26. Converging and vibrating the structures again in a triple-zeta basis on every atom moved 21 smaller cases' barriers by 1.2 kJ/mol (1.4%) on average, and by at most 4. The forces leave out the grid's response. Adding it, on a finer grid, moved 34 structures' free energies by 0.3 kJ/mol on average (0.4% of a typical barrier), and by at most 3.", "separate_reactants": {"about": "The zero of every level is the cluster alone at 1 mol/L, and the etchant together with its waters at 1 mol/L, each in the continuum.", "cluster": {"centre": "Si2", "centre's_charge": 2.16, "centre's_neighbours": [{"atoms": "Si2–O5", "group": "O(Si), which leaves", "length_ang": 1.569, "bond_order": 0.81, "charge": -1.02, "hydrogen_bonds_accepted": 0}, {"atoms": "Si2–F1", "group": "F", "length_ang": 1.585, "bond_order": 0.66, "charge": -0.57, "hydrogen_bonds_accepted": 0, "angle_from_the_leaving_atom": 112}, {"atoms": "Si2–F3", "group": "F", "length_ang": 1.586, "bond_order": 0.66, "charge": -0.57, "hydrogen_bonds_accepted": 0, "angle_from_the_leaving_atom": 112}, {"atoms": "Si2–F4", "group": "F", "length_ang": 1.586, "bond_order": 0.66, "charge": -0.57, "hydrogen_bonds_accepted": 0, "angle_from_the_leaving_atom": 112}], "highest_filled_eV": -11.712, "lowest_empty_eV": 0.612}, "etchant_with_its_waters": {"molecules": "OH⁻", "highest_filled_eV": -9.125}}, "mechanism": "associative: the centre takes a new group, and the bond breaks afterwards", "lowest_path_found": [{"point": "the reactants' complex", "molecules": "Si₂H₃OF₃ + OH⁻", "free_energy_at_25_C_kJ_per_mol": {"ωB97M-V": 15.1, "PBE0-D3(BJ)": 16.9, "r²SCAN-D4": 13.2, "LC-ωPBE-D3(BJ)": 18.0, "CCSD(T)": 16.3, "ωB97M-V in C-PCM": 16.7}, "energy_without_thermal_terms_by_ωB97M-V_kJ_per_mol": -8.3, "centre": "Si2", "centre's_charge": 2.15, "centre's_neighbours": [{"atoms": "Si2–O5", "group": "O(Si), which leaves", "length_ang": 1.571, "bond_order": 0.81, "charge": -1.02, "hydrogen_bonds_accepted": 0}, {"atoms": "Si2–F1", "group": "F", "length_ang": 1.585, "bond_order": 0.66, "charge": -0.57, "hydrogen_bonds_accepted": 0, "angle_from_the_leaving_atom": 113}, {"atoms": "Si2–F3", "group": "F", "length_ang": 1.587, "bond_order": 0.66, "charge": -0.57, "hydrogen_bonds_accepted": 0, "angle_from_the_leaving_atom": 111}, {"atoms": "Si2–F4", "group": "F", "length_ang": 1.585, "bond_order": 0.66, "charge": -0.57, "hydrogen_bonds_accepted": 0, "angle_from_the_leaving_atom": 113}], "imaginary_modes_counted_as_real_per_cm": ["24i"]}, {"point": "held point 1", "what": "No lower saddle was found for this part, in which Si2–O7 forms. In its place this is the structure relaxed with Si2–O7 held apart, from which DFT falls to the bonded side when it's let go.", "force_left_on_that_bond_eV_per_ang": 0.02, "free_energy_at_25_C_kJ_per_mol": {"ωB97M-V": 17.8, "PBE0-D3(BJ)": 20.7, "r²SCAN-D4": 14.8, "LC-ωPBE-D3(BJ)": 22.5, "CCSD(T)": 20.6, "ωB97M-V in C-PCM": 17.0}, "energy_without_thermal_terms_by_ωB97M-V_kJ_per_mol": -13.3, "centre": "Si2", "centre's_charge": 2.13, "centre's_neighbours": [{"atoms": "Si2–O5", "group": "O(Si), which leaves", "length_ang": 1.575, "bond_order": 0.8, "charge": -1.02, "hydrogen_bonds_accepted": 0}, {"atoms": "Si2–F1", "group": "F", "length_ang": 1.591, "bond_order": 0.65, "charge": -0.57, "hydrogen_bonds_accepted": 0, "angle_from_the_leaving_atom": 109}, {"atoms": "Si2–F3", "group": "F", "length_ang": 1.586, "bond_order": 0.66, "charge": -0.57, "hydrogen_bonds_accepted": 0, "angle_from_the_leaving_atom": 114}, {"atoms": "Si2–F4", "group": "F", "length_ang": 1.585, "bond_order": 0.66, "charge": -0.57, "hydrogen_bonds_accepted": 0, "angle_from_the_leaving_atom": 114}, {"atoms": "Si2–O7", "group": "OH", "length_ang": 3.369, "bond_order": 0.05, "charge": -1.28, "hydrogen_bonds_accepted": 0, "angle_from_the_leaving_atom": 75}]}, {"point": "intermediate 1", "what": "an adduct", "molecules": "Si₂H₄O₂F₃⁻", "free_energy_at_25_C_kJ_per_mol": {"ωB97M-V": -135.1, "PBE0-D3(BJ)": -131.8, "r²SCAN-D4": -137.9, "LC-ωPBE-D3(BJ)": -134.6, "CCSD(T)": -127.9, "ωB97M-V in C-PCM": -164.0}, "energy_without_thermal_terms_by_ωB97M-V_kJ_per_mol": -182.0, "centre": "Si2", "centre's_charge": 2.0, "centre's_neighbours": [{"atoms": "Si2–O5", "group": "O(Si), which leaves", "length_ang": 1.664, "bond_order": 0.67, "charge": -1.03, "hydrogen_bonds_accepted": 0}, {"atoms": "Si2–F1", "group": "F", "length_ang": 1.694, "bond_order": 0.5, "charge": -0.66, "hydrogen_bonds_accepted": 0, "angle_from_the_leaving_atom": 91}, {"atoms": "Si2–F3", "group": "F", "length_ang": 1.732, "bond_order": 0.48, "charge": -0.65, "hydrogen_bonds_accepted": 0, "angle_from_the_leaving_atom": 91}, {"atoms": "Si2–F4", "group": "F", "length_ang": 1.647, "bond_order": 0.58, "charge": -0.61, "hydrogen_bonds_accepted": 0, "angle_from_the_leaving_atom": 117}, {"atoms": "Si2–O7", "group": "OH", "length_ang": 1.669, "bond_order": 0.71, "charge": -0.93, "hydrogen_bonds_accepted": 0, "angle_from_the_leaving_atom": 123}]}, {"point": "saddle 1", "what": "Between the two ends of its descents, Si2–O5 breaks and H11 moves from O7 to O5.", "unstable_mode_per_cm": "206i", "that_mode_mostly_changes": ["O5–H11", "Si2–O5"], "free_energy_at_25_C_kJ_per_mol": {"ωB97M-V": -42.3, "PBE0-D3(BJ)": -44.2, "r²SCAN-D4": -52.9, "LC-ωPBE-D3(BJ)": -36.9, "CCSD(T)": -37.1, "ωB97M-V in C-PCM": -69.8}, "energy_without_thermal_terms_by_ωB97M-V_kJ_per_mol": -81.5, "centre": "Si2", "centre's_charge": 2.09, "centre's_neighbours": [{"atoms": "Si2–O5", "group": "O(Si), which leaves", "length_ang": 2.558, "bond_order": 0.13, "charge": -1.12, "hydrogen_bonds_accepted": 1}, {"atoms": "Si2–F1", "group": "F", "length_ang": 1.597, "bond_order": 0.64, "charge": -0.57, "hydrogen_bonds_accepted": 0, "angle_from_the_leaving_atom": 83}, {"atoms": "Si2–F3", "group": "F", "length_ang": 1.595, "bond_order": 0.64, "charge": -0.58, "hydrogen_bonds_accepted": 0, "angle_from_the_leaving_atom": 82}, {"atoms": "Si2–F4", "group": "F", "length_ang": 1.609, "bond_order": 0.62, "charge": -0.59, "hydrogen_bonds_accepted": 0, "angle_from_the_leaving_atom": 172}, {"atoms": "Si2–O7", "group": "OH", "length_ang": 1.605, "bond_order": 0.83, "charge": -0.95, "hydrogen_bonds_accepted": 0, "angle_from_the_leaving_atom": 68}], "other_changing_bonds": [{"atoms": "O5–H11", "length_ang": 1.572, "bond_order": 0.16}, {"atoms": "O7–H11", "length_ang": 1.024, "bond_order": 0.65}]}, {"point": "the products' complex", "molecules": "SiOF₃⁻ + SiH₄O", "free_energy_at_25_C_kJ_per_mol": {"ωB97M-V": -90.6, "PBE0-D3(BJ)": -95.4, "r²SCAN-D4": -99.0, "LC-ωPBE-D3(BJ)": -89.2, "CCSD(T)": -87.4, "ωB97M-V in C-PCM": -116.6}, "energy_without_thermal_terms_by_ωB97M-V_kJ_per_mol": -127.7, "centre": "Si2", "centre's_charge": 2.04, "centre's_neighbours": [{"atoms": "Si2–O5", "group": "OH(Si), which leaves", "length_ang": 3.673, "bond_order": 0, "charge": -0.96, "hydrogen_bonds_accepted": 0}, {"atoms": "Si2–F1", "group": "F", "length_ang": 1.612, "bond_order": 0.61, "charge": -0.59, "hydrogen_bonds_accepted": 0}, {"atoms": "Si2–F3", "group": "F", "length_ang": 1.613, "bond_order": 0.6, "charge": -0.59, "hydrogen_bonds_accepted": 0}, {"atoms": "Si2–F4", "group": "F", "length_ang": 1.612, "bond_order": 0.61, "charge": -0.6, "hydrogen_bonds_accepted": 0}, {"atoms": "Si2–O7", "group": "O", "length_ang": 1.548, "bond_order": 1.11, "charge": -1.12, "hydrogen_bonds_accepted": 1}]}], "barrier": {"at_25_C_kJ_per_mol": {"ωB97M-V": 92.7, "PBE0-D3(BJ)": 87.6, "r²SCAN-D4": 85.0, "LC-ωPBE-D3(BJ)": 97.8, "CCSD(T)": 90.9, "ωB97M-V in C-PCM": 94.2}, "range_over_the_methods_kJ_per_mol": 12.8, "that_range_as_percent_of_ωB97M-V's_barrier": 14, "by_ωB97M-V_it_runs": "from intermediate 1 to saddle 1", "its_parts_by_ωB97M-V_kJ_per_mol": {"energy_in_a_vacuum": 68.4, "the_continuum": 32.0, "zero_point_energy": -6.6, "thermal_enthalpy": -0.2, "minus_T_times_entropy": -0.9}, "the_same_rise_by_the_structures'_B3LYP-D4_kJ_per_mol": 93.8}, "rates": [{"celsius": 25, "barrier_by_ωB97M-V_kJ_per_mol": 92.7, "log10_of_the_rate_per_second_with_1_mol_per_L_of_etchant": {"ωB97M-V": -3.5, "PBE0-D3(BJ)": -2.6, "r²SCAN-D4": -2.1, "LC-ωPBE-D3(BJ)": -4.3, "CCSD(T)": -3.1, "ωB97M-V in C-PCM": -3.7}}, {"celsius": 80, "barrier_by_ωB97M-V_kJ_per_mol": 92.8, "log10_of_the_rate_per_second_with_1_mol_per_L_of_etchant": {"ωB97M-V": -0.9, "PBE0-D3(BJ)": -0.1, "r²SCAN-D4": 0.3, "LC-ωPBE-D3(BJ)": -1.6, "CCSD(T)": -0.6, "ωB97M-V in C-PCM": -1.1}}], "net_reaction": {"about": "That bond's reaction with the neutral reagent, between separate molecules in the continuum with no explicit water, each at 1 mol/L but for water, which is pure. Against eight measured equilibria, ωB97M-V's net reactions are 28 kJ/mol (109%) too favourable for the four in which HF replaces a borate's OH, and 6 (47%) off on average for the rest.", "smiles": "F[Si](F)(F)O[SiH3] + O >> O[SiH3] + O[Si](F)(F)F", "free_energy_at_25_C_kJ_per_mol": {"ωB97M-V": 1.5, "PBE0-D3(BJ)": 1.7, "r²SCAN-D4": 0.1, "LC-ωPBE-D3(BJ)": 3.7, "CCSD(T)": 4.0, "ωB97M-V in C-PCM": 2.2}, "energy_without_thermal_terms_by_ωB97M-V_kJ_per_mol": 16.2}, "starts_in_the_search": 13663, "series": ["Si–OSiH₃, with OH or F on the centre, in which what changes is the number of F groups on the centre", "Si–OSiH₃, with F or OSiH₃ on the centre, in which what changes is the number of OSiH₃ groups on the centre", "SiF₃ bound to another Si through O, in which what changes is the group that leaves", "Si–OSiH₃, with F or CH₃ on the centre, in which what changes is the number of CH₃ groups on the centre", "SiF₃ bound to SiH₃ through a bridge, in which what changes is the bridge", "SiF₃–OSiH₃ with each etchant"], "structures_ang": {"the separate cluster": ["F -0.840 -1.371 2.127", "Si -1.008 -0.107 1.184", "F -0.867 1.173 2.108", "F -2.503 -0.129 0.655", "O 0.038 -0.112 0.014", "Si 1.081 0.096 -1.262", "H 1.416 1.532 -1.351", "H 0.395 -0.367 -2.486", "H 2.287 -0.714 -0.989"], "the reactants' complex": ["F 0.940 1.511 -1.689", "Si 1.460 0.243 -0.891", "F 2.495 -0.488 -1.846", "F 2.296 0.779 0.345", "O 0.301 -0.729 -0.466", "Si -1.048 -1.411 0.226", "O -0.759 2.376 1.210", "H -1.067 -2.832 -0.180", "H -0.936 -1.285 1.694", "H -2.241 -0.704 -0.282", "H -1.440 2.539 1.879"], "held point 1": ["F -0.182 -1.398 -2.667", "Si 0.465 -0.788 -1.347", "F 1.117 -2.026 -0.600", "F 1.630 0.157 -1.858", "O -0.650 -0.051 -0.515", "Si -1.313 0.839 0.725", "O 2.065 0.340 1.395", "H -1.109 0.120 1.999", "H -0.693 2.178 0.749", "H -2.757 0.945 0.422", "H 1.425 -0.317 1.698"], "intermediate 1": ["F 1.115 -2.170 0.698", "Si 0.556 -0.582 0.881", "F 0.044 1.055 1.126", "F 2.075 -0.116 1.314", "O 0.171 -0.491 -0.735", "Si -0.450 0.695 -1.692", "O -0.526 -1.113 2.037", "H 0.443 1.878 -1.748", "H -1.798 1.120 -1.238", "H -0.569 0.126 -3.057", "H -1.061 -0.401 2.415"], "saddle 1": ["F -0.434 -0.768 1.561", "Si -1.274 -1.179 0.266", "F -0.500 -2.353 -0.486", "F -2.514 -1.969 0.918", "O 0.461 0.259 -0.946", "Si 1.531 1.153 -0.149", "O -1.948 -0.015 -0.610", "H 2.327 2.050 -1.049", "H 0.912 2.059 0.874", "H 2.542 0.334 0.596", "H -1.102 0.430 -0.976"], "the products' complex": ["F 1.291 3.129 0.839", "Si 0.251 2.075 0.202", "F 1.163 1.254 -0.846", "F -0.646 3.007 -0.760", "O -0.840 -1.350 0.950", "Si -0.148 -2.062 -0.362", "O -0.529 1.205 1.216", "H -0.588 -3.478 -0.374", "H -0.571 -1.410 -1.631", "H 1.338 -2.021 -0.298", "H -0.720 -0.350 1.064"]}, "run_times": ["search by a learned potential (OrbMol-v2) plus a model of solvation (11 atoms): 781 s on 16 vCPUs (Intel Xeon).", "convergence of saddles, with the descents to their ends, by B3LYP-D4 in C-PCM water, in PySCF, 2 runs (11 atoms): 191 to 244 s each on 4 vCPUs (AMD EPYC, Intel Xeon).", "relaxation of the lowest candidates by B3LYP-D4 in C-PCM water, in PySCF, 8 runs (2 to 11 atoms): 13 to 398 s each on 4 vCPUs (AMD EPYC).", "vibrations by B3LYP-D4 in C-PCM water, in PySCF, 10 runs (2 to 11 atoms): 4 to 268 s each on 4 vCPUs (AMD EPYC).", "search by a learned potential (OrbMol-v2) plus a model of solvation, 5 runs (2 to 9 atoms): 10 to 175 s each on 4 vCPUs (AMD EPYC).", "def2-TZVPD single points in PySCF, in four functionals in SMD water, and in ωB97M-V also in C-PCM and a vacuum, 10 runs (2 to 11 atoms): 11 to 207 s each on 4 vCPUs (AMD EPYC, Intel Xeon)."]}